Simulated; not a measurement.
{"formula": "Sr2Sn", "space_group": "Pnma", "property": "Bader charges", "method": {"name": "r²SCAN, with Bader's analysis of the density", "program": "our DFT code", "known_error": "In our tests on over 100 crystals, our DFT code's and VASP's mean charges of an element differed by 0.01 e in the median, and by about 0.3 e at most, in perchlorates, where our DFT code's match a calculation with all the electrons."}, "notes": ["Sites are numbered by element in the order of the structure's list, and are given only where an element's atoms differ by 0.05 e or more.", "A Bader charge is not an oxidation state: in a salt it's usually smaller, and in an alloy it also counts how the atoms share the space.", "Our own script averages the atoms' charges, and gives any maximum of the density on a bond between two like atoms of a non-metal or metalloid to those atoms.", "The values leave out spin–orbit coupling."], "caution": "The crystal's structure or ground state is in some doubt; see the notes after the results.", "values": {"mean_charges_e": {"Sr": 1.28, "Sn": -2.56}, "charges_of_unlike_sites_e": {"Sr1": 1.31, "Sr2": 1.25}, "mean_basin_volumes_Å3": {"Sr": 24.3, "Sn": 66.2}}, "structure": {"cell": {"a": 8.461, "b": 5.377, "c": 10.101}, "sites": [["Sr", "4c", 0.0206, 0.25, 0.1794], ["Sr", "4c", 0.1544, 0.25, 0.5744], ["Sn", "4c", 0.2518, 0.25, 0.8941]], "relaxed_in": "r²SCAN", "starting_structure": "a measured one from the Crystallography Open Database"}, "ground_state": {"method": "r²SCAN", "program": "our DFT code", "energy_above_hull_meV_per_atom": 0, "magnetic_order": "none"}, "notes_on_the_results": {"notes": ["The remaining notes are on the crystal's structure and ground state.", "Learned potentials relaxed some other structures of this formula and put them higher, and DFT didn't calculate them, so one may still be lower.", "At its size, the gap in r²SCAN is typically 20 to 40% too narrow, by our tests, and can be under half the real one."]}, "run_times": {"this_property": ["Our DFT code, r²SCAN single point with Bader charges (12 atoms, 90 k-points): 15 s on 4 vCPUs (AMD EPYC)."]}}